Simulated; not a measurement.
{"formula": "Sc4Mo2Ge3C3", "space_group": "C2/c", "property": "relaxed structure and formation energy", "method": {"name": "r²SCAN", "program": "dft", "known_error": "On alloys and other crystals with few anions or none in our tests, it missed measured formation enthalpies by 0.05 eV per atom and volumes by 1.5% on average. Its competing phases and elements may have used any of our builds. Put on one zero, their energies agreed within 0.13 meV per atom in nine of ten, but about one magnetic run in fifty ended in another state."}, "notes": ["A learned potential took the relaxation's first steps, and DFT finished it. No distortion of lower symmetry was looked for, except any that an order of spins or orbitals brings, so the crystal may be unstable against one.", "The hull is built from a list of measured and predicted phases of these elements, in the same method. Most of those were relaxed by a learned potential and then loosely by DFT, which in a few left the potential's cell as it was.", "In our tests the cohesive energies of 22 transition metals missed by 0.4 eV per atom on average, and a compound carries its elements' errors in proportion.", "The states at the Fermi level are averaged over about 0.1 eV.", "A label such as Sc1 counts that element's sites, in the structure's order.", "The formation energy is relative to hcp Sc (ferromagnetic in r²SCAN, unlike the real metal; the moments lower that metal by about 40 meV per Sc atom), bcc Mo, diamond Ge and graphite.", "Our list of phases has no other structure of this formula, so none was compared."], "values": {"formation_energy_eV_per_atom": -0.682, "energy_above_hull_meV_per_atom": 0, "cohesive_energy_eV_per_atom": 5.84, "band_gap_eV": 0.0, "states_at_fermi_level_per_eV_per_atom": 0.25, "unenhanced_sommerfeld_coefficient_mJ_per_K2_per_mol_of_atoms": 0.58, "density_g_per_cm3": 5.78, "volume_Å3_per_atom": 14.97, "magnetic_order": "none", "dimensions_of_bonding": 3, "is_polar": false, "nearest_neighbours_Å": {"Mo–C": 2.07, "Sc–C": 2.27, "Ge–Ge": 2.66}, "neighbours": {"Sc1 and Sc2": "3 C at 2.27 to 2.30 Å, 3 Ge at 2.86 to 2.91 Å, 4 Mo at 2.98 to 3.34 Å and 5 Sc at 3.14 to 3.33 Å", "Mo": "3 C (1 at 2.07 and 2 at 2.11 Å), 3 Ge (1 at 2.72, 1 at 2.74 and 1 at 2.77 Å), 1 Mo at 2.87 Å and 8 Sc at 2.98 to 3.34 Å", "Ge1 and Ge2": "2 Ge at 2.66 to 2.70 Å, 2 Mo at 2.72 to 2.77 Å and 4 Sc at 2.86 to 2.91 Å", "C1": "2 Mo at 2.07 Å (180° apart) and 4 Sc (2 at 2.28 and 2 at 2.30 Å) [CMo₂Sc₄ octahedron, angles 86 to 94°]", "C2": "2 Mo at 2.11 Å and 4 Sc (1 at 2.27, 2 at 2.28 and 1 at 2.29 Å) [CMo₂Sc₄ octahedron, angles 85 to 99°]"}, "lowest_mixture_of_other_formulas": [{"formula": "Sc2Mo2C3", "space_group": "C2/m", "share_of_atoms": 0.408, "formation_energy_eV_per_atom": -0.527, "structure_is_from": "OQMD"}, {"formula": "ScGe", "space_group": "Cmcm", "share_of_atoms": 0.367, "formation_energy_eV_per_atom": -0.895, "structure_is_from": "the Materials Project"}, {"formula": "Sc2Mo3Ge4", "space_group": "Pnma", "share_of_atoms": 0.15, "formation_energy_eV_per_atom": -0.572, "structure_is_from": "the Materials Project"}, {"formula": "C", "share_of_atoms": 0.075}], "energy_above_that_mixture_meV_per_atom": -53}, "structure": {"cell": {"a": 9.669, "b": 5.626, "c": 13.593, "beta": 103.65}, "sites": [["Sc", "8f", 0.1149, 0.0757, 0.0969], ["Sc", "8f", 0.2138, 0.0888, 0.4028], ["Mo", "8f", 0.0635, 0.4117, 0.9218], ["Ge", "4e", 0, 0.8557, 0.25], ["Ge", "8f", 0.1393, 0.4481, 0.2488], ["C", "4c", 0.25, 0.25, 0], ["C", "8f", 0.0795, 0.2609, 0.4998]], "relaxed_in": "r²SCAN", "before_relaxation": {"source": "a calculated one from the Open Quantum Materials Database", "space_group": "C2/c", "cell": {"a": 9.659, "b": 5.624, "c": 13.706, "beta": 103.43}, "sites": [["Sc", "8f", 0.1143, 0.0756, 0.0963], ["Sc", "8f", 0.2145, 0.0875, 0.4035], ["Mo", "8f", 0.0632, 0.4124, 0.9212], ["Ge", "4e", 0, 0.855, 0.25], ["Ge", "8f", 0.1427, 0.4402, 0.2491], ["C", "4c", 0.25, 0.25, 0], ["C", "8f", 0.0797, 0.2603, 0.5]]}}, "notes_on_the_results": {"notes": ["Through its 3 C, each Sc shares edges with 2 Sc and 1 Mo, and corners with 5 Sc (Sc–C–Sc 89 to 180°) and 4 Mo. Through its 3 C, Mo shares edges with 2 Sc and 1 Mo, and corners with 8 Sc and 1 Mo (Mo–C–Mo 180°). That count leaves out Ge.", "The relaxed crystal is itself among the listed phases, one from OQMD.", "No lower state came from starting with parallel or opposed spins."]}, "run_times": {"relaxation_and_ground_state": ["The learned potential PET-MAD, first guess at the structure, which DFT may not use (24 atoms): 13 s on 4 vCPUs (AMD EPYC).", "r²SCAN single point, 12 runs: from 12 s (24 atoms, 96 k-points, light settings) to 65 s (48 atoms, 60 k-points, spin-polarised, light settings) on 16 vCPUs (Intel Xeon), summing to 7.4 min.", "r²SCAN relaxation (24 atoms, 120 k-points, 6 steps): 36 s on 16 vCPUs (Intel Xeon).", "r²SCAN single point with band energies (24 atoms, 144 k-points, bands at 183 k-points): 58 s on 16 vCPUs (Intel Xeon).", "Together these used 2.4 vCPU-hours."]}}